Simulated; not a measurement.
{"formula": "Mg3CdTe4", "space_group": "P-43m", "property": "dielectric response", "method": {"name": "r²SCAN perturbation theory for the field, and r²SCAN+rVV10 finite displacements for the vibrations, at 0 K", "program": "dft", "known_error": "In our tests against measurements, in r²SCAN, electronic permittivities of main-group and closed-shell compounds were typically 4% too high (65 crystals), and static ones under 20 were 4% off (85, mostly measured at room temperature)."}, "notes": ["The indices and the reflectance, at normal incidence, hold well below the gap and above the vibrations, and the polarisability is by Clausius and Mossotti's relation.", "Tensors have x along a and y in the plane of a and b, and a Born tensor is that of the atom at its site's listed position, with a row for each direction of the field.", "The listed frequencies are harmonic, at Γ and transverse, with each degenerate set given once. Stability away from Γ wasn't calculated.", "The static permittivity is for a cell that keeps its shape, so it leaves out any part from a piezoelectric strain.", "The values leave out spin–orbit coupling.", "The remaining notes are on the crystal's structure and ground state.", "The gap in r²SCAN+rVV10 is typically 20 to 30% too narrow, by our tests.", "With spin–orbit coupling a gap in r²SCAN+rVV10 is usually too narrow, so it needn't be nearer the real one than the gap without."], "structure": {"cell": {"a": 6.458}, "sites": [["Mg", "3c", 0, 0.5, 0.5], ["Cd", "1a", 0, 0, 0], ["Te", "4e", 0.253, 0.253, 0.253]], "relaxed_in": "r²SCAN+rVV10", "starting_structure": "an ordered model of a disordered alloy, made by putting other elements into a structure from the Materials Project or the Crystallography Open Database and relaxing it with the learned potential PET-OMat"}, "values": {"static_permittivity": 7.91, "electronic_permittivity": 5.49, "ionic_permittivity": 2.42, "refractive_index": 2.34, "principal_refractive_indices": [2.343, 2.343, 2.343], "birefringence": 0.0, "reflectance_below_the_gap": 0.161, "electronic_polarisability_Å3_per_formula_unit": 38.5, "static_permittivity_tensor": [[7.91, 0, 0], [0, 7.91, 0], [0, 0, 7.91]], "electronic_permittivity_tensor": [[5.49, 0, 0], [0, 5.49, 0], [0, 0, 5.49]], "born_charges_e": [{"site": "Mg", "mean": 1.91, "tensor": [[1.76, 0, 0], [0, 1.99, 0], [0, 0, 1.99]]}, {"site": "Cd", "mean": 2.13}, {"site": "Te", "mean": -1.97, "tensor": [[-1.97, -0.06, -0.06], [-0.06, -1.97, -0.06], [-0.06, -0.06, -1.97]]}], "infrared_active_frequencies_cm-1": [44, 140, 244, 273], "permittivity_that_each_adds": [0.12, 0.69, 1.46, 0.16], "other_optical_frequencies_cm-1": [56, 124, 127, 233], "highest_polar_longitudinal_frequency_cm-1": 287}, "ground_state": {"method": "r²SCAN+rVV10", "program": "dft", "energy_above_hull_meV_per_atom": 2, "magnetic_order": "none"}, "notes_on_the_results": {"notes": ["Of the 2.42 that the ions add to the mean permittivity, 1.46 comes from the vibration at 244 cm⁻¹ (kinetic energy 84% Mg and 16% Te) and 0.69 from that at 140 cm⁻¹ (51% Cd and 49% Te). The lowest vibration that adds 0.1 or more is at 44 cm⁻¹ (59% Te and 32% Cd), and adds 0.12. The polar vibrations' mean frequency, weighted by what each adds and taken over inverse squares, is 140 cm⁻¹.", "The lowest optical vibration's kinetic energy is 59% Te and 32% Cd, and the highest one's 97% Mg."]}, "run_times": {"this_property": ["r²SCAN+rVV10 finite-difference Γ-point phonons with their ground state (8 atoms, 54 k-points): 14 s on 16 vCPUs (AMD EPYC).", "r²SCAN DFPT permittivity and Born charges with their ground state (8 atoms, 54 k-points, 54-point k-mesh for the density and further k-points of its own for the field's response): 31 s on 4 vCPUs (AMD EPYC).", "Together these used 5.8 vCPU-minutes."]}}